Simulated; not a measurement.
{"material": "monolayer HfS₂ on Re(10-10)", "family": "contacts to monolayer semiconductors", "design": {"channel": "HfS2", "contact": "Re", "face": "(10-10)"}, "system": "monolayer HfS₂ on Re(10-10)", "channel": "HfS₂", "contact": "Re", "contact_structure": "hcp", "contact_face": "(10-10)", "method": "One unstrained sheet on a slab of the contact, relaxed in r²SCAN+rVV10 by our DFT code, with 0.1 eV of Gaussian smearing, from a structure that the learned potential PET-MAD had chosen and relaxed. The free sheet's HSE06 band edges, with spin–orbit shifts from r²SCAN in VASP, are placed by the electrostatic potential at the sheet's innermost atoms. The values are the cells' weighted mean.", "check_against_measurements": {"summary": "Against published spectra of 18 monolayers on clean conductors (such as those of Bruix et al.), hole barriers were 0.20 eV off (root mean square, and 0.64 at worst), and the change from one channel to another 0.13 eV off, while three monolayer transistors' electron barriers (Xing et al. and Liu et al.) were 0.16 to 0.63 eV under the calculated ones. The change from one contact to another is much less sure: in those spectra it was 0.23 eV off, no better than predicting no change (0.20), and in devices, mostly of thicker flakes that were calculated as one sheet, it was 0.34 eV off against 0.42, a gain that rests on one laboratory's series, with only 5 of 14 large calculated changes measured at half their size or more. One more measured contact gave no result, as its relaxation didn't settle. A later comparison, with one spectrum each of MoSSe, WSSe, PtTe₂, phosphorene, arsenene and PbI₂ (such as that of Sakano et al.), was worse: their hole barriers were 0.38 eV off (0.73 for phosphorene), and a change of channel 0.41 eV, against 0.73 for predicting none. Beyond those, only the dichalcogenides of Mo and W, PtSe₂, InSe and GaSe were compared. The other properties, the metallic compounds and most of the other contacts weren't.", "properties": {"electron barrier": {"bar": "missed, with an error of 0.23 eV in a change of contact in spectra, against 0.20 for predicting no change, though it met the bar in devices and, over all the spectra, for a change of channel", "least_change_taken_as_resolved": "0.45 eV"}, "hole barrier": {"bar": "missed, with an error of 0.23 eV in a change of contact in spectra, against 0.20 for predicting no change, though it met the bar in devices and, over all the spectra, for a change of channel", "least_change_taken_as_resolved": "0.45 eV"}}, "failed": {"a barrier's change between two contacts, against spectra": "an error in a change of 0.23 eV, against a bar of 0.40 and 0.20 for predicting no change, though it beat that against devices"}}, "limits": "This is an ideal, clean and static contact to an undoped sheet, unlike a metal that is evaporated straight onto one. The free sheet's edges are moved rigidly, which leaves out the contact's screening of the gap and the mixing of their states. Barriers read from transistors can be far lower. Only pure Fe, Co and Ni have spin, and no charge density wave is looked for, though a contact's free top layer can relax into one. The sheet can shift one thin slab's work function by up to about 0.3 eV.", "caution": "Some of these results are doubtful; see the notes after them.", "definitions": "The electron barrier is the sheet's conduction edge less the Fermi level, and the hole barrier the Fermi level less its valence edge. The spacing is between the two facing planes of atoms. The work of separation parts the two without letting either relax.", "free_sheet": {"structure": "1T", "lattice_A": [3.633, 3.633], "ionisation_energy_eV": 6.946, "electron_affinity_eV": 4.893}, "values": {"electron_barrier_eV": 0.542, "hole_barrier_eV": 1.511, "work_function_of_slab_underside_eV": 4.817, "vacuum_level_change_on_adding_sheet_eV": 0.276, "rigid_work_of_separation_J_per_m2": 2.249, "spacing_between_outer_planes_A": 1.75}, "cells": [{"contact_thickness": "8 planes", "contact_strains": [0.0292, 0.0074], "area_A2": 114.32, "weight": 0.5, "values": {"electron_barrier_eV": 0.553, "hole_barrier_eV": 1.5, "work_function_of_slab_underside_eV": 4.827, "vacuum_level_change_on_adding_sheet_eV": 0.27, "rigid_work_of_separation_J_per_m2": 2.3, "spacing_between_outer_planes_A": 1.743}, "largest_force_eV_per_A": 0.029, "structure_from_learned_potential": {"cell_A": [[-7.266, 0.0, 0.0], [-1.817, -15.732, 0.0], [0.0, 0.0, 26.844]], "symbols": ["Hf", "S", "S", "Hf", "S", "S", "Hf", "S", "S", "Hf", "S", "S", "Hf", "S", "S", "Hf", "S", "S", "Hf", "S", "S", "Hf", "S", "S", "Hf", "S", "S", "Hf", "S", "S", "Re", "Re", "Re", "Re", "Re", "Re", "Re", "Re", "Re", "Re", "Re", "Re", "Re", "Re", "Re", "Re", "Re", "Re", "Re", "Re", "Re", "Re", "Re", "Re", "Re", "Re", "Re", "Re", "Re", "Re", "Re", "Re", "Re", "Re", "Re", "Re", "Re", "Re", "Re", "Re", "Re", "Re", "Re", "Re", "Re", "Re", "Re", "Re", "Re", "Re", "Re", "Re", "Re", "Re", "Re", "Re", "Re", "Re", "Re", "Re", "Re", "Re", "Re", "Re", "Re", "Re", "Re", "Re", "Re", "Re", "Re", "Re"], "positions_A": [[-7.37, -12.806, 18.383], [-7.496, -10.687, 19.844], [-5.56, -11.791, 16.918], [-3.714, -12.722, 18.456], [-3.761, -10.585, 19.802], [-1.892, -11.815, 16.825], [-5.694, -9.73, 18.423], [-5.77, -7.316, 19.007], [-3.896, -9.22, 16.772], [-7.585, -6.608, 17.317], [-7.215, -4.372, 18.641], [-5.814, -5.239, 16.07], [-1.903, -9.686, 18.229], [-2.094, -7.32, 18.968], [-0.103, -9.067, 16.49], [-4.013, -6.793, 17.277], [-3.626, -4.404, 18.693], [-2.331, -5.382, 16.099], [-5.24, -3.144, 17.368], [-5.494, -1.428, 19.244], [-3.335, -1.575, 16.165], [-1.76, -3.236, 17.449], [-1.796, -1.397, 19.259], [0.157, -1.82, 16.129], [-3.67, -0.053, 18.266], [-3.715, 1.88, 19.833], [-1.93, 1.117, 16.81], [-0.017, -0.064, 18.046], [-0.085, 1.796, 19.746], [1.836, 1.031, 16.672], [-1.202, -10.484, 14.758], [-3.944, -13.948, 14.573], [-0.534, -5.296, 14.652], [-3.425, -8.72, 14.606], [-6.222, -12.256, 14.667], [0.064, 0.089, 14.685], [-2.849, -3.491, 14.728], [-5.644, -7.072, 14.636], [-5.081, -1.819, 14.616], [-8.77, -13.046, 13.882], [-2.54, -0.827, 13.886], [-8.183, -7.895, 13.896], [-3.729, -11.364, 13.874], [-6.552, -14.813, 13.906], [-7.625, -2.611, 13.882], [-3.12, -6.15, 13.896], [-5.951, -9.668, 13.875], [-5.318, -4.369, 13.869], [-7.367, -11.362, 12.352], [-2.927, -14.858, 12.352], [-6.762, -6.118, 12.352], [-2.321, -9.614, 12.352], [-5.147, -13.11, 12.352], [-6.156, -0.874, 12.352], [-1.716, -4.37, 12.352], [-4.542, -7.866, 12.352], [-3.936, -2.622, 12.352], [-7.67, -13.984, 11.603], [-1.413, -1.748, 11.603], [-7.065, -8.74, 11.603], [-2.624, -12.236, 11.603], [-5.45, -15.732, 11.603], [-6.459, -3.496, 11.603], [-2.018, -6.992, 11.603], [-4.844, -10.488, 11.603], [-4.239, -5.244, 11.603], [-6.257, -12.236, 9.954], [-1.817, -15.732, 9.954], [-5.652, -6.992, 9.954], [-1.211, -10.488, 9.954], [-4.037, -13.984, 9.954], [-5.046, -1.748, 9.954], [-0.606, -5.244, 9.954], [-3.431, -8.74, 9.954], [-2.826, -3.496, 9.954], [-6.56, -14.858, 9.174], [-0.303, -2.622, 9.174], [-5.954, -9.614, 9.174], [-1.514, -13.11, 9.174], [-2.523, -0.874, 9.174], [-5.349, -4.37, 9.174], [-0.908, -7.866, 9.174], [-3.734, -11.362, 9.174], [-3.129, -6.118, 9.174], [-5.147, -13.11, 7.6], [-6.156, -0.874, 7.6], [-4.542, -7.866, 7.6], [-7.367, -11.362, 7.6], [-2.927, -14.858, 7.6], [-3.936, -2.622, 7.6], [-6.762, -6.118, 7.6], [-2.321, -9.614, 7.6], [-1.716, -4.37, 7.6], [-5.45, -15.732, 7.0], [-6.459, -3.496, 7.0], [-4.844, -10.488, 7.0], [-7.67, -13.984, 7.0], [-1.413, -1.748, 7.0], [-4.239, -5.244, 7.0], [-7.065, -8.74, 7.0], [-2.624, -12.236, 7.0], [-2.018, -6.992, 7.0]]}, "structure_after_dft": {"cell_A": [[-7.266, 0.0, 0.0], [-1.817, -15.732, 0.0], [0.0, 0.0, 26.844]], "symbols": ["Hf", "S", "S", "Hf", "S", "S", "Hf", "S", "S", "Hf", "S", "S", "Hf", "S", "S", "Hf", "S", "S", "Hf", "S", "S", "Hf", "S", "S", "Hf", "S", "S", "Hf", "S", "S", "Re", "Re", "Re", "Re", "Re", "Re", "Re", "Re", "Re", "Re", "Re", "Re", "Re", "Re", "Re", "Re", "Re", "Re", "Re", "Re", "Re", "Re", "Re", "Re", "Re", "Re", "Re", "Re", "Re", "Re", "Re", "Re", "Re", "Re", "Re", "Re", "Re", "Re", "Re", "Re", "Re", "Re", "Re", "Re", "Re", "Re", "Re", "Re", "Re", "Re", "Re", "Re", "Re", "Re", "Re", "Re", "Re", "Re", "Re", "Re", "Re", "Re", "Re", "Re", "Re", "Re", "Re", "Re", "Re", "Re", "Re", "Re"], "positions_A": [[-7.355, -12.705, 18.242], [-7.574, -10.589, 19.58], [-5.501, -11.759, 16.892], [-3.676, -12.746, 18.41], [-3.591, -10.564, 19.688], [-1.915, -11.885, 16.652], [-5.535, -9.75, 18.473], [-5.802, -7.327, 18.99], [-4.031, -9.162, 16.716], [-7.575, -6.583, 17.285], [-7.227, -4.357, 18.66], [-5.794, -5.246, 16.08], [-1.894, -9.615, 17.769], [-2.033, -7.39, 18.892], [0.13, -8.904, 16.114], [-3.981, -6.754, 17.351], [-3.651, -4.424, 18.766], [-2.347, -5.362, 16.049], [-5.214, -3.127, 17.361], [-5.518, -1.38, 19.19], [-3.294, -1.627, 16.167], [-1.811, -3.222, 17.578], [-1.781, -1.343, 19.279], [0.15, -1.872, 16.122], [-3.658, -0.082, 18.195], [-3.737, 1.885, 19.724], [-1.951, 1.125, 16.782], [-0.028, -0.043, 17.971], [-0.009, 1.826, 19.656], [1.834, 1.049, 16.505], [-1.223, -10.497, 14.718], [-3.958, -13.929, 14.576], [-0.525, -5.235, 14.63], [-3.42, -8.723, 14.608], [-6.222, -12.277, 14.662], [0.076, 0.094, 14.733], [-2.808, -3.477, 14.739], [-5.699, -7.104, 14.682], [-5.093, -1.819, 14.638], [-8.792, -13.051, 13.896], [-2.545, -0.823, 13.896], [-8.185, -7.889, 13.908], [-3.76, -11.36, 13.882], [-6.579, -14.82, 13.939], [-7.602, -2.601, 13.892], [-3.132, -6.155, 13.905], [-5.965, -9.678, 13.9], [-5.319, -4.354, 13.888], [-7.367, -11.362, 12.372], [-2.927, -14.858, 12.372], [-6.762, -6.118, 12.372], [-2.321, -9.614, 12.372], [-5.147, -13.11, 12.372], [-6.156, -0.874, 12.372], [-1.716, -4.37, 12.372], [-4.542, -7.866, 12.372], [-3.936, -2.622, 12.372], [-7.67, -13.984, 11.619], [-1.413, -1.748, 11.619], [-7.065, -8.74, 11.619], [-2.624, -12.236, 11.619], [-5.45, -15.732, 11.619], [-6.459, -3.496, 11.619], [-2.018, -6.992, 11.619], [-4.844, -10.488, 11.619], [-4.239, -5.244, 11.619], [-6.257, -12.236, 9.983], [-1.817, -15.732, 9.983], [-5.652, -6.992, 9.983], [-1.211, -10.488, 9.983], [-4.037, -13.984, 9.983], [-5.046, -1.748, 9.983], [-0.606, -5.244, 9.983], [-3.431, -8.74, 9.983], [-2.826, -3.496, 9.983], [-6.56, -14.858, 9.246], [-0.303, -2.622, 9.246], [-5.954, -9.614, 9.246], [-1.514, -13.11, 9.246], [-2.523, -0.874, 9.246], [-5.349, -4.37, 9.246], [-0.908, -7.866, 9.246], [-3.734, -11.362, 9.246], [-3.129, -6.118, 9.246], [-5.147, -13.11, 7.651], [-6.156, -0.874, 7.651], [-4.542, -7.866, 7.651], [-7.367, -11.362, 7.651], [-2.927, -14.858, 7.651], [-3.936, -2.622, 7.651], [-6.762, -6.118, 7.651], [-2.321, -9.614, 7.651], [-1.716, -4.37, 7.651], [-5.45, -15.732, 7.038], [-6.459, -3.496, 7.038], [-4.844, -10.488, 7.038], [-7.67, -13.984, 7.038], [-1.413, -1.748, 7.038], [-4.239, -5.244, 7.038], [-7.065, -8.74, 7.038], [-2.624, -12.236, 7.038], [-2.018, -6.992, 7.038]]}}, {"contact_thickness": "10 planes", "contact_strains": [0.0292, 0.0074], "area_A2": 114.32, "weight": 0.5, "values": {"electron_barrier_eV": 0.531, "hole_barrier_eV": 1.522, "work_function_of_slab_underside_eV": 4.806, "vacuum_level_change_on_adding_sheet_eV": 0.283, "rigid_work_of_separation_J_per_m2": 2.198, "spacing_between_outer_planes_A": 1.757}, "largest_force_eV_per_A": 0.029, "structure_from_learned_potential": {"cell_A": [[-7.266, 0.0, 0.0], [-1.817, -15.732, 0.0], [0.0, 0.0, 29.222]], "symbols": ["Hf", "S", "S", "Hf", "S", "S", "Hf", "S", "S", "Hf", "S", "S", "Hf", "S", "S", "Hf", "S", "S", "Hf", "S", "S", "Hf", "S", "S", "Hf", "S", "S", "Hf", "S", "S", "Re", "Re", "Re", "Re", "Re", "Re", "Re", "Re", "Re", "Re", "Re", "Re", "Re", "Re", "Re", "Re", "Re", "Re", "Re", "Re", "Re", "Re", "Re", "Re", "Re", "Re", "Re", "Re", "Re", "Re", "Re", "Re", "Re", "Re", "Re", "Re", "Re", "Re", "Re", "Re", "Re", "Re", "Re", "Re", "Re", "Re", "Re", "Re", "Re", "Re", "Re", "Re", "Re", "Re", "Re", "Re", "Re", "Re", "Re", "Re", "Re", "Re", "Re", "Re", "Re", "Re", "Re", "Re", "Re", "Re", "Re", "Re", "Re", "Re", "Re", "Re", "Re", "Re", "Re", "Re", "Re", "Re", "Re", "Re", "Re", "Re", "Re", "Re", "Re", "Re"], "positions_A": [[-7.372, -12.805, 20.758], [-7.494, -10.687, 22.222], [-5.563, -11.789, 19.292], [-3.715, -12.72, 20.828], [-3.766, -10.585, 22.179], [-1.892, -11.808, 19.203], [-5.696, -9.728, 20.796], [-5.772, -7.313, 21.379], [-3.894, -9.217, 19.146], [-7.587, -6.608, 19.687], [-7.216, -4.369, 21.009], [-5.814, -5.24, 18.438], [-1.908, -9.683, 20.615], [-2.096, -7.314, 21.341], [-0.112, -9.069, 18.873], [-4.016, -6.791, 19.648], [-3.628, -4.401, 21.062], [-2.333, -5.383, 18.468], [-5.243, -3.144, 19.735], [-5.496, -1.428, 21.612], [-3.334, -1.57, 18.531], [-1.762, -3.234, 19.817], [-1.798, -1.396, 21.628], [0.154, -1.817, 18.498], [-3.672, -0.051, 20.637], [-3.715, 1.88, 22.206], [-1.932, 1.121, 19.182], [-0.019, -0.062, 20.416], [-0.088, 1.796, 22.118], [1.835, 1.034, 19.047], [-1.201, -10.484, 17.128], [-3.941, -13.945, 16.944], [-0.535, -5.296, 17.022], [-3.426, -8.721, 16.977], [-6.221, -12.255, 17.038], [0.068, 0.092, 17.052], [-2.851, -3.49, 17.099], [-5.647, -7.072, 17.006], [-5.084, -1.822, 16.986], [-8.771, -13.043, 16.249], [-2.543, -0.824, 16.254], [-8.183, -7.897, 16.265], [-3.729, -11.364, 16.241], [-6.552, -14.809, 16.275], [-7.629, -2.61, 16.25], [-3.121, -6.152, 16.264], [-5.948, -9.671, 16.241], [-5.318, -4.369, 16.238], [-7.367, -11.362, 14.723], [-2.927, -14.858, 14.723], [-6.762, -6.118, 14.723], [-2.321, -9.614, 14.723], [-5.147, -13.11, 14.723], [-6.156, -0.874, 14.723], [-1.716, -4.37, 14.723], [-4.542, -7.866, 14.723], [-3.936, -2.622, 14.723], [-7.67, -13.984, 13.953], [-1.413, -1.748, 13.953], [-7.065, -8.74, 13.953], [-2.624, -12.236, 13.953], [-5.45, -15.732, 13.953], [-6.459, -3.496, 13.953], [-2.018, -6.992, 13.953], [-4.844, -10.488, 13.953], [-4.239, -5.244, 13.953], [-6.257, -12.236, 12.332], [-1.817, -15.732, 12.332], [-5.652, -6.992, 12.332], [-1.211, -10.488, 12.332], [-4.037, -13.984, 12.332], [-5.046, -1.748, 12.332], [-0.606, -5.244, 12.332], [-3.431, -8.74, 12.332], [-2.826, -3.496, 12.332], [-6.56, -14.858, 11.582], [-0.303, -2.622, 11.582], [-5.954, -9.614, 11.582], [-1.514, -13.11, 11.582], [-2.523, -0.874, 11.582], [-5.349, -4.37, 11.582], [-0.908, -7.866, 11.582], [-3.734, -11.362, 11.582], [-3.129, -6.118, 11.582], [-5.147, -13.11, 9.967], [-6.156, -0.874, 9.967], [-4.542, -7.866, 9.967], [-7.367, -11.362, 9.967], [-2.927, -14.858, 9.967], [-3.936, -2.622, 9.967], [-6.762, -6.118, 9.967], [-2.321, -9.614, 9.967], [-1.716, -4.37, 9.967], [-5.45, -15.732, 9.178], [-6.459, -3.496, 9.178], [-4.844, -10.488, 9.178], [-7.67, -13.984, 9.178], [-1.413, -1.748, 9.178], [-4.239, -5.244, 9.178], [-7.065, -8.74, 9.178], [-2.624, -12.236, 9.178], [-2.018, -6.992, 9.178], [-4.037, -13.984, 7.6], [-5.046, -1.748, 7.6], [-3.431, -8.74, 7.6], [-6.257, -12.236, 7.6], [-1.817, -15.732, 7.6], [-2.826, -3.496, 7.6], [-5.652, -6.992, 7.6], [-1.211, -10.488, 7.6], [-0.606, -5.244, 7.6], [-2.523, -0.874, 7.0], [-5.349, -4.37, 7.0], [-3.734, -11.362, 7.0], [-6.56, -14.858, 7.0], [-0.303, -2.622, 7.0], [-3.129, -6.118, 7.0], [-5.954, -9.614, 7.0], [-1.514, -13.11, 7.0], [-0.908, -7.866, 7.0]]}, "structure_after_dft": {"cell_A": [[-7.266, 0.0, 0.0], [-1.817, -15.732, 0.0], [0.0, 0.0, 29.222]], "symbols": ["Hf", "S", "S", "Hf", "S", "S", "Hf", "S", "S", "Hf", "S", "S", "Hf", "S", "S", "Hf", "S", "S", "Hf", "S", "S", "Hf", "S", "S", "Hf", "S", "S", "Hf", "S", "S", "Re", "Re", "Re", "Re", "Re", "Re", "Re", "Re", "Re", "Re", "Re", "Re", "Re", "Re", "Re", "Re", "Re", "Re", "Re", "Re", "Re", "Re", "Re", "Re", "Re", "Re", "Re", "Re", "Re", "Re", "Re", "Re", "Re", "Re", "Re", "Re", "Re", "Re", "Re", "Re", "Re", "Re", "Re", "Re", "Re", "Re", "Re", "Re", "Re", "Re", "Re", "Re", "Re", "Re", "Re", "Re", "Re", "Re", "Re", "Re", "Re", "Re", "Re", "Re", "Re", "Re", "Re", "Re", "Re", "Re", "Re", "Re", "Re", "Re", "Re", "Re", "Re", "Re", "Re", "Re", "Re", "Re", "Re", "Re", "Re", "Re", "Re", "Re", "Re", "Re"], "positions_A": [[-7.361, -12.709, 20.615], [-7.561, -10.584, 21.961], [-5.514, -11.746, 19.257], [-3.682, -12.736, 20.78], [-3.59, -10.556, 22.066], [-1.915, -11.866, 19.034], [-5.528, -9.744, 20.839], [-5.807, -7.322, 21.354], [-4.024, -9.15, 19.08], [-7.579, -6.573, 19.643], [-7.234, -4.352, 21.022], [-5.787, -5.245, 18.441], [-1.896, -9.613, 20.171], [-2.03, -7.375, 21.268], [0.106, -8.891, 18.47], [-3.978, -6.743, 19.726], [-3.655, -4.412, 21.123], [-2.349, -5.359, 18.411], [-5.236, -3.12, 19.734], [-5.524, -1.379, 21.565], [-3.308, -1.622, 18.532], [-1.81, -3.205, 19.933], [-1.79, -1.34, 21.644], [0.14, -1.862, 18.485], [-3.671, -0.07, 20.567], [-3.737, 1.893, 22.098], [-1.958, 1.135, 19.153], [-0.033, -0.035, 20.334], [-0.021, 1.833, 22.027], [1.83, 1.047, 18.889], [-1.228, -10.5, 17.073], [-3.958, -13.936, 16.936], [-0.524, -5.235, 16.986], [-3.422, -8.723, 16.962], [-6.222, -12.267, 17.019], [0.084, 0.096, 17.072], [-2.808, -3.474, 17.088], [-5.695, -7.1, 17.032], [-5.092, -1.82, 16.991], [-8.795, -13.05, 16.246], [-2.547, -0.82, 16.253], [-8.181, -7.888, 16.266], [-3.76, -11.362, 16.236], [-6.578, -14.813, 16.291], [-7.602, -2.6, 16.247], [-3.124, -6.154, 16.258], [-5.962, -9.675, 16.255], [-5.32, -4.353, 16.24], [-7.367, -11.362, 14.726], [-2.927, -14.858, 14.726], [-6.762, -6.118, 14.726], [-2.321, -9.614, 14.726], [-5.147, -13.11, 14.726], [-6.156, -0.874, 14.726], [-1.716, -4.37, 14.726], [-4.542, -7.866, 14.726], [-3.936, -2.622, 14.726], [-7.67, -13.984, 13.967], [-1.413, -1.748, 13.967], [-7.065, -8.74, 13.967], [-2.624, -12.236, 13.967], [-5.45, -15.732, 13.967], [-6.459, -3.496, 13.967], [-2.018, -6.992, 13.967], [-4.844, -10.488, 13.967], [-4.239, -5.244, 13.967], [-6.257, -12.236, 12.358], [-1.817, -15.732, 12.358], [-5.652, -6.992, 12.358], [-1.211, -10.488, 12.358], [-4.037, -13.984, 12.358], [-5.046, -1.748, 12.358], [-0.606, -5.244, 12.358], [-3.431, -8.74, 12.358], [-2.826, -3.496, 12.358], [-6.56, -14.858, 11.608], [-0.303, -2.622, 11.608], [-5.954, -9.614, 11.608], [-1.514, -13.11, 11.608], [-2.523, -0.874, 11.608], [-5.349, -4.37, 11.608], [-0.908, -7.866, 11.608], [-3.734, -11.362, 11.608], [-3.129, -6.118, 11.608], [-5.147, -13.11, 9.987], [-6.156, -0.874, 9.987], [-4.542, -7.866, 9.987], [-7.367, -11.362, 9.987], [-2.927, -14.858, 9.987], [-3.936, -2.622, 9.987], [-6.762, -6.118, 9.987], [-2.321, -9.614, 9.987], [-1.716, -4.37, 9.987], [-5.45, -15.732, 9.252], [-6.459, -3.496, 9.252], [-4.844, -10.488, 9.252], [-7.67, -13.984, 9.252], [-1.413, -1.748, 9.252], [-4.239, -5.244, 9.252], [-7.065, -8.74, 9.252], [-2.624, -12.236, 9.252], [-2.018, -6.992, 9.252], [-4.037, -13.984, 7.662], [-5.046, -1.748, 7.662], [-3.431, -8.74, 7.662], [-6.257, -12.236, 7.662], [-1.817, -15.732, 7.662], [-2.826, -3.496, 7.662], [-5.652, -6.992, 7.662], [-1.211, -10.488, 7.662], [-0.606, -5.244, 7.662], [-2.523, -0.874, 7.038], [-5.349, -4.37, 7.038], [-3.734, -11.362, 7.038], [-6.56, -14.858, 7.038], [-0.303, -2.622, 7.038], [-3.129, -6.118, 7.038], [-5.954, -9.614, 7.038], [-1.514, -13.11, 7.038], [-0.908, -7.866, 7.038]]}}], "notes_on_the_results": {"notes": ["in the first cell, the atoms of the sheet's lowest plane lie from 1.38 to 2.23 Å over the contact's top plane, and the barriers are means over places that differ by up to 0.34 eV", "in the second cell, the atoms of the sheet's lowest plane lie from 1.39 to 2.24 Å over the contact's top plane, and the barriers are means over places that differ by up to 0.31 eV", "a bond in the sheet has changed by over 10%, so the barriers only say where the free sheet's edges would lie"]}, "run_times": ["starting structure from the learned potential PET-MAD, 2 runs (102 to 120 atoms): 106 to 113 s each on 16 vCPUs (AMD EPYC, Intel Xeon).", "r²SCAN+rVV10 relaxation in our DFT code, 2 runs (102 to 120 atoms): 746 to 2,875 s each on 60 vCPUs (AMD EPYC, Intel Xeon).", "r²SCAN+rVV10 single point in our DFT code, 2 runs (102 to 120 atoms): 217 to 495 s each on 60 vCPUs (Intel Xeon).", "r²SCAN+rVV10 single points on the whole and its two parts in our DFT code, 2 runs (102 to 120 atoms): 218 to 328 s each on 60 vCPUs (AMD EPYC)."]}